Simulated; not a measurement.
{"material": "amorphous Ge₄₈Te₃₇S₁₅", "nominal_atomic_percent": {"Ge": 48.0, "S": 15.0, "Te": 37.0}, "how_its_cells_were_made": "A learned potential (a NEP) cooled 6 melts of about 100 atoms (starting temperature 1200 K) at 0.7 K/ps, under 0.3 GPa, and another, PET-MAD, annealed them. VASP, in r²SCAN+rVV10 without spin, then relaxed each glass's atoms and volume at 0 K. The melts were cooled under a load, which was chosen to bring six trial glasses near their measured densities. So fast a quench leaves more disorder than a real glass has, and the composition may really crystallise or unmix.", "cell": "Number 4 of 6. One cell's values scatter about the glass's.", "atoms_in_the_cell": {"Ge": 48, "S": 15, "Te": 37}, "structure": {"method": "A learned potential's quench, last relaxed in r²SCAN+rVV10 by our DFT code.", "cubic_cell_side_angstrom": 14.22, "positions_angstrom": {"Ge": [[11.2, 4.79, 8.15], [8.1, 2.38, 3.44], [1.22, 5.77, 8.77], [1.26, 12.58, 13.16], [6.68, 0.16, 13.25], [12.39, 1.84, 6.51], [10.71, 3.1, 1.45], [0.66, 9.93, 3.38], [3.5, 2.5, 5.56], [10.05, 12.06, 11.25], [11.68, 3.91, 12.16], [12.44, 12.6, 7.25], [3.78, 13.39, 7.49], [5.33, 8.9, 12.5], [10.09, 8.01, 11.1], [4.45, 13.53, 13.88], [0.38, 12.61, 1.82], [2.06, 1.76, 1.54], [4.24, 11.1, 13.16], [12.38, 5.98, 13.56], [2.9, 3.03, 13.74], [6.65, 14.17, 10.81], [4.1, 4.66, 6.97], [3.69, 7.38, 3.71], [2.06, 7.83, 9.95], [11.72, 12.14, 4.3], [2.1, 7.91, 0.29], [10.08, 9.26, 0.12], [5.54, 1.37, 4.68], [7.8, 10.94, 10.58], [11.76, 7.22, 4.88], [1.09, 9.49, 6.8], [5.12, 5.21, 0.93], [5.21, 9.22, 2.74], [8.26, 9.85, 4.49], [8.06, 5.97, 5.69], [12.14, 9.09, 1.56], [5.45, 3.44, 13.36], [7.3, 3.26, 9.85], [13.49, 11.06, 10.12], [13.15, 1.63, 3.92], [7.8, 10.5, 0.19], [13.52, 4.23, 8.92], [0.12, 8.98, 11.13], [7.48, 14.07, 7.47], [0.03, 0.62, 9.7], [3.34, 6.91, 6.14], [13.5, 2.8, 10.92]], "S": [[10.58, 3.25, 6.67], [10.87, 9.94, 12.29], [2.92, 5.08, 0.73], [7.35, 2.44, 5.55], [6.22, 1.47, 2.55], [2.98, 4.36, 8.9], [5.82, 12.04, 10.87], [2.31, 10.23, 4.98], [2.5, 11.13, 11.75], [12.15, 0.46, 8.51], [5.87, 4.4, 11.4], [14.2, 3.0, 7.17], [7.28, 2.21, 13.81], [2.46, 0.91, 6.74], [7.05, 8.8, 11.02]], "Te": [[5.29, 1.07, 8.84], [12.71, 4.67, 1.83], [9.75, 8.1, 3.28], [5.26, 5.2, 3.54], [11.22, 10.73, 8.9], [13.89, 0.96, 0.93], [10.66, 1.88, 13.39], [6.72, 8.33, 5.97], [0.74, 12.04, 8.2], [11.91, 11.8, 1.56], [10.31, 0.98, 3.05], [8.82, 13.0, 13.89], [7.06, 11.34, 8.02], [7.55, 11.54, 2.65], [8.66, 4.57, 2.2], [13.24, 13.18, 11.71], [10.22, 7.08, 7.21], [5.45, 13.11, 5.37], [1.63, 3.14, 3.77], [0.79, 6.41, 6.26], [1.09, 7.25, 2.83], [9.02, 0.34, 9.92], [3.18, 10.26, 1.3], [12.79, 9.76, 5.25], [3.71, 6.96, 11.74], [14.17, 9.48, 13.73], [3.65, 8.82, 8.06], [6.17, 7.74, 0.58], [6.48, 5.31, 7.98], [1.09, 4.25, 12.19], [9.66, 6.71, 13.54], [14.14, 13.4, 4.57], [9.23, 11.63, 6.22], [2.9, 0.51, 12.18], [3.45, 13.81, 2.1], [12.66, 7.11, 10.58], [9.75, 4.72, 10.39]]}}, "density": {"method": "The volume that VASP's r²SCAN+rVV10 gave after the learned potential's quench.", "known_error": "It was about 4% under the measured density in 32 chalcogenide glasses and films.", "g_per_cm3": 5.02}, "thermal_conductivity": {"method": "Calculated by the harmonic theory of Allen and Feldman, in r²SCAN+rVV10 without spin, by our plane-wave PAW DFT code. That relaxed the cell's atoms again at its volume, to 0.003 eV/Å, and found its force constants by perturbation theory, at 300 eV and Γ. They were interpolated to 4×4×4 wavevectors, with the long-ranged forces of the Born charges. A mode's diffusivity sums its couplings to the others by the heat flux, and we gave that sum's delta function a Gaussian's standard deviation of 0.39 meV, which is four spacings of the lower half of the modes. The modes have Bose–Einstein statistics, and the structure is frozen at every temperature. Anharmonicity, the long free paths of sound waves, any electrons' heat and a film's interfaces are left out.", "known_error": "It usually reads low, and it failed its check on changes. For about 35 chalcogenide glasses and films at room temperature, it gave a median of about 0.75 of the measured value, and 0.6 to 1.15 for eight in ten. Most bulk selenides read about 0.7, as did Ge₂Sb₂Te₅, the best-measured film, while one laboratory's films and two Te-rich glasses mostly read high. It followed the changes among bulk Ge–Ga–Se glasses, but among like tellurides it did worse than assuming none. Other temperatures are unchecked, and many such glasses soften or crystallise below 600 K.", "at_300_k_w_per_m_k": 0.182, "along_x_y_and_z_at_300_k_w_per_m_k": [0.174, 0.178, 0.193], "by_temperature_w_per_m_k": {"100 K": 0.165, "150 K": 0.175, "200 K": 0.179, "250 K": 0.181, "300 K": 0.182, "400 K": 0.183, "500 K": 0.184, "600 K": 0.184}}, "dielectric_response": {"method": "Perturbation theory in r²SCAN+rVV10 by our DFT code, on one shifted k-point, with the ions' part from the harmonic modes at Γ. One soft mode can dominate that part in a cell.", "known_error": "These weren't checked against measurements, and defect levels in a quenched cell's gap can inflate them. In 99 chalcogenide cells the electronic constant was a median 6% above that of a method in VASP, and the static one 9%. In this cell, the program warned that the k-points may be too few for this response.", "electronic_dielectric_constant": 15.6, "static_dielectric_constant": 28.5, "mean_born_charges_e": {"Ge": 2.13, "S": -2.41, "Te": -1.79}}, "run_times": ["r²SCAN+rVV10 relaxation, perturbation theory with a field and Allen–Feldman sums in our DFT code (100 atoms): 904 s on 16 vCPUs (AMD EPYC)."]}